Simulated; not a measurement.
{"formula": "Ba2SrAg3Bi4", "space_group": "P-4m2", "property": "Bader charges", "method": {"name": "r²SCAN+rVV10, with Bader's analysis of the density", "program": "our DFT code", "known_error": "In our tests on over 100 crystals, our DFT code's and VASP's mean charges of an element differed by 0.01 e in the median, and by about 0.3 e at most, in perchlorates, where our DFT code's match a calculation with all the electrons."}, "notes": ["Sites are numbered by element in the order of the structure's list, and are given only where an element's atoms differ by 0.05 e or more.", "A Bader charge is not an oxidation state: in a salt it's usually smaller, and in an alloy it also counts how the atoms share the space.", "Our own script averages the atoms' charges, and gives any maximum of the density on a bond between two like atoms of a non-metal or metalloid to those atoms.", "Electrons between the atoms, as in an electride, count as an atom's unless the density has a maximum there.", "The values leave out spin–orbit coupling."], "values": {"mean_charges_e": {"Ba": 1.32, "Sr": 1.31, "Ag": -0.32, "Bi": -0.75}, "charges_of_unlike_sites_e": {"Bi1": -0.32, "Bi2": -0.32, "Bi3": -1.17}, "mean_basin_volumes_Å3": {"Ba": 30.6, "Sr": 20.8, "Ag": 26.4, "Bi": 38.9}}, "structure": {"cell": {"a": 4.99, "c": 12.725}, "sites": [["Ba", "2g", 0, 0.5, 0.2721], ["Sr", "1a", 0, 0, 0], ["Ag", "1b", 0.5, 0.5, 0], ["Ag", "2g", 0, 0.5, 0.6231], ["Bi", "1c", 0.5, 0.5, 0.5], ["Bi", "1d", 0, 0, 0.5], ["Bi", "2g", 0, 0.5, 0.8441]], "relaxed_in": "r²SCAN+rVV10", "starting_structure": "a calculated one from the Alexandria database"}, "ground_state": {"method": "r²SCAN+rVV10", "program": "our DFT code", "energy_above_hull_meV_per_atom": 74, "magnetic_order": "none"}, "run_times": {"this_property": ["Our DFT code, r²SCAN+rVV10 single point with Bader charges (10 atoms, 294 k-points): 41 s on 4 vCPUs (AMD EPYC)."]}}